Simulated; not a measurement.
{"material": "amorphous SiO₂/largely crystalline HfO₂ with an oxide layer of 75% Ta and 25% Gd", "family": "dipole layers between amorphous silica and largely crystalline hafnia", "design": {"dopant": "Gd", "codopant": "Ta", "share": 75}, "added_cations_1e14_per_cm2": {"Gd": 1.81, "Ta": 5.44}, "method": "Learned potentials made this structure. NEP89 quenched the two films, and PET-MAD relaxed them, and then, with every mass set to 25 u, melted the middle of the stack at 5000 K, held it at 3200 K for 4.5 ps, cooled it to 1400 K in 9 ps and then to 100 K, and relaxed it. r²SCAN in VASP at 420 eV (PAW, Γ point, dipole correction) then relaxed it for up to 12 steps, towards 0.12 eV/Å. Atoms tagged 0 stayed where the potentials put them, and those tagged 2 moved as one body. A threshold shift is the vacuum step of a blank, which is the same stack with a layer of HfO₂, less this stack's. The learned potential is poor for open 4f shells, so it melted Y in place of Gd, and only the DFT relaxation tells the two apart. There Gd is trivalent, with its 4f electrons held in the core, so their levels are left out of the gap. Our DFT code has no PAW file of Eu, Gd or Yb with 4f in the core, so VASP calculated these cells. The undoped ones are our DFT code's.", "check_against_measurements": "This method missed its check: for six elements, differences between mean shifts were 0.32 V off, where 0.25 was allowed and predicting no change gives 0.44. That supports a large change's direction, and not its size. The other quantities are unchecked. Measured with Gd alone, in other stacks: about −0.35 V from a cap of unknown dose, though +0.11 V without the gate's silicon overlayer (Caraveo-Frescas et al., Applied Physics Letters, 2012).", "limits": "There is no silicon channel, gate metal or fixed charge, and the layer was put at the interface by hand. The potentials have no explicit long-range electrostatics. PET-MAD's energies favour large dipoles more than r²SCAN's do, so it probably exaggerates differences between layers. The slab's free faces can set its gap. The melt's height is fixed by an assumed volume for each oxide, which the added thickness mostly repeats.", "note": "This is one small glass. Its step scatters from glass to glass by 0.6 to 1.2 V, depending on the layer, so only the mean of many is a prediction. A state's shares are of its weight inside VASP's PAW spheres, and another division would give other shares.", "zero_of_the_shifts": "The blank only adds HfO₂ to HfO₂, which should shift nothing, yet its vacuum step lies 0.26 ± 0.05 V from that of the stack with no layer, for an unknown cause. So the zero of these shifts is unsure by about that much, and those from the blank were mostly more negative than the measured ones. This layer's mean shift is negative from the blank and positive from the stack with no layer, so the calculation doesn't show which way it moves a threshold.", "threshold_shift_of_all_cells_V": {"mean": -0.2, "standard_error": 0.069, "cells": 125, "mean_from_the_stack_with_no_layer": 0.067}, "r2SCAN": {"vacuum_step_hafnia_less_silica_eV": -0.97, "slab_gap_eV": 3.827, "highest_filled_state_shares": {"O": 0.95, "Si": 0.0, "Hf": 0.05, "Ta": 0.0, "Gd": 0.0}, "lowest_empty_state_shares": {"O": 0.11, "Si": 0.0, "Hf": 0.04, "Ta": 0.83, "Gd": 0.01}, "threshold_shift_V": -0.589, "largest_force_left_eV_per_angstrom": 0.191, "dopants": {"Gd": {"effective_coordination_number": 6.13, "oxygen_bond_angstrom": 2.307, "share_of_its_oxygens_on_Si": 0.18, "share_of_its_oxygens_on_Hf": 0.45}, "Ta": {"effective_coordination_number": 4.95, "oxygen_bond_angstrom": 1.936, "share_of_its_oxygens_on_Si": 0.25, "share_of_its_oxygens_on_Hf": 0.42}}, "Si_O_Si_bridges": 44, "oxygens_on_one_Si": 8, "O_O_bonds": 0}, "structure_from_the_learned_potentials": {"cell_angstrom": [10.5, 10.5, 30.0], "elements": "O O Si O O O O Si Si O O Si O O O Si O O Si Si Si O O Si O O O Si O O Si Si O O O O O Si Si O O O Si Si O O Si O O Si O O O O O O O O O Si O Si Si O O O O Si Si O O Si O Hf O Hf O Hf Hf O O Hf Hf O O O O Hf O O O O O O O Hf O Hf O Hf O Hf O O Hf O O Hf O O O Hf O Hf O O O O O Hf O O O Hf O O O O Hf Hf O Hf Hf Hf O O O Hf O O O O O Hf Ta Gd O Ta O Ta O O O O O Ta Gd Ta O O O O O O O Ta O O O O", "tags": "01110100010100111001001000001100110001001010111011101010000110101111011111221112112122221122211211111212211122222222111112111212122112122221122211111111111111111111111111", "positions_angstrom": [[2.293, 9.936, 7.368], [7.843, 0.522, 10.032], [7.017, 8.154, 12.068], [2.803, 2.959, 13.58], [10.026, 10.475, 7.573], [2.124, 5.684, 13.291], [7.614, 9.796, 6.264], [3.198, 8.731, 6.774], [0.568, 2.601, 8.841], [0.909, 9.776, 19.058], [9.346, 1.275, 5.476], [4.666, 10.204, 11.784], [1.461, 1.271, 8.849], [9.196, 4.045, 5.608], [5.377, 3.066, 12.757], [6.667, 6.006, 9.999], [6.045, 9.449, 12.285], [6.15, 9.936, 8.42], [1.002, 10.329, 8.267], [6.67, 3.762, 12.135], [3.392, 6.002, 7.65], [3.493, 7.612, 7.926], [7.49, 4.215, 13.519], [0.441, 7.893, 5.973], [5.853, 1.203, 6.458], [0.282, 7.858, 7.615], [1.754, 5.787, 7.716], [6.083, 5.442, 6.915], [8.276, 5.836, 10.211], [5.133, 0.522, 10.518], [0.398, 6.431, 8.425], [9.341, 2.633, 6.397], [6.12, 4.792, 10.962], [3.507, 3.162, 10.971], [2.081, 8.043, 5.701], [0.166, 2.857, 7.299], [4.703, 9.292, 6.292], [2.906, 4.293, 9.973], [6.062, 10.117, 6.803], [10.09, 9.16, 5.392], [9.868, 9.566, 14.003], [6.029, 2.026, 8.919], [2.496, 6.292, 14.754], [9.2, 10.286, 6.168], [1.184, 9.446, 9.684], [1.464, 3.783, 9.422], [1.895, 9.274, 11.14], [9.614, 5.577, 7.829], [9.874, 0.859, 17.225], [3.865, 2.527, 12.491], [9.761, 2.414, 9.789], [6.267, 6.156, 8.358], [4.018, 5.939, 15.125], [4.55, 5.86, 6.448], [1.477, 0.028, 12.109], [10.116, 6.56, 5.461], [7.469, 5.895, 6.142], [5.995, 3.833, 6.919], [8.076, 2.392, 7.376], [6.329, 0.582, 9.513], [3.52, 9.187, 11.267], [9.087, 5.544, 6.253], [8.69, 1.7, 10.755], [3.85, 4.76, 8.619], [10.34, 5.903, 12.082], [2.429, 5.651, 10.768], [6.239, 7.324, 10.886], [1.466, 6.27, 11.938], [6.465, 2.39, 7.401], [7.695, 2.793, 11.366], [0.092, 6.884, 9.904], [9.396, 6.691, 10.998], [6.367, 5.019, 20.929], [8.201, 0.576, 20.491], [4.648, 0.588, 22.599], [8.14, 1.85, 24.177], [1.564, 9.071, 16.898], [1.22, 5.86, 20.386], [2.8, 3.37, 18.881], [6.386, 3.001, 24.606], [2.156, 7.883, 14.538], [6.642, 8.438, 18.545], [9.887, 4.435, 23.075], [7.887, 9.658, 16.142], [4.648, 5.837, 22.593], [9.894, 0.559, 24.552], [1.137, 0.593, 22.594], [4.642, 7.097, 24.175], [3.646, 7.373, 17.256], [9.844, 7.854, 15.952], [9.896, 8.25, 24.604], [8.144, 8.566, 22.791], [4.645, 8.564, 22.786], [10.426, 2.355, 13.912], [6.373, 10.367, 20.887], [4.641, 1.85, 24.178], [8.375, 9.727, 18.925], [5.053, 6.639, 20.573], [6.267, 4.642, 16.265], [1.465, 0.656, 17.347], [1.226, 1.943, 19.151], [1.138, 1.85, 24.176], [0.913, 7.165, 18.675], [1.137, 3.317, 22.785], [1.14, 7.1, 24.171], [2.881, 10.137, 20.907], [6.374, 7.587, 16.569], [9.83, 3.211, 19.365], [6.397, 0.559, 24.549], [4.64, 3.311, 22.783], [2.89, 5.808, 24.537], [9.893, 9.687, 23.078], [8.136, 5.843, 22.594], [2.889, 4.43, 23.072], [8.138, 3.316, 22.787], [1.132, 5.841, 22.591], [8.108, 1.911, 18.948], [2.63, 4.38, 20.735], [8.496, 7.24, 18.474], [9.91, 8.403, 19.384], [6.87, 7.585, 20.508], [2.891, 8.248, 24.603], [3.242, 10.427, 18.242], [4.603, 0.265, 19.833], [9.87, 4.511, 20.939], [6.391, 5.808, 24.551], [9.909, 7.021, 20.779], [6.391, 8.249, 24.608], [2.759, 8.414, 18.619], [6.396, 9.683, 23.08], [8.148, 0.592, 22.596], [1.04, 0.556, 20.585], [8.148, 5.874, 20.33], [6.389, 4.434, 23.077], [4.762, 8.612, 19.455], [9.888, 3.001, 24.604], [2.891, 0.558, 24.545], [8.142, 7.097, 24.179], [2.89, 2.999, 24.603], [5.672, 6.336, 18.662], [9.845, 9.803, 20.992], [1.143, 8.567, 22.781], [9.887, 5.809, 24.547], [2.894, 9.683, 23.078], [0.782, 8.919, 15.242], [1.385, 3.402, 15.09], [8.605, 8.02, 11.568], [7.817, 4.024, 15.406], [0.877, 4.518, 18.749], [4.858, 5.895, 16.915], [4.153, 2.15, 19.602], [6.213, 0.006, 18.119], [7.206, 7.719, 13.656], [9.381, 0.872, 11.935], [2.956, 7.007, 20.27], [0.141, 0.656, 13.292], [10.083, 5.819, 17.154], [7.862, 7.843, 15.419], [3.82, 4.625, 17.745], [9.607, 3.914, 16.074], [2.198, 2.471, 16.913], [1.27, 0.324, 15.123], [8.307, 5.992, 15.605], [4.046, 0.883, 12.692], [7.537, 2.162, 16.055], [7.949, 0.752, 17.262], [8.63, 4.683, 18.732], [1.439, 7.891, 11.857], [9.841, 1.817, 20.839], [1.426, 5.588, 15.759]]}, "structure_after_r2SCAN": {"cell_angstrom": [10.5, 10.5, 30.0], "elements": "O O Si O O O O Si Si O O Si O O O Si O O Si Si Si O O Si O O O Si O O Si Si O O O O O Si Si O O O Si Si O O Si O O Si O O O O O O O O O Si O Si Si O O O O Si Si O O Si O Hf O Hf O Hf Hf O O Hf Hf O O O O Hf O O O O O O O Hf O Hf O Hf O Hf O O Hf O O Hf O O O Hf O Hf O O O O O Hf O O O Hf O O O O Hf Hf O Hf Hf Hf O O O Hf O O O O O Hf Ta Gd O Ta O Ta O O O O O Ta Gd Ta O O O O O O O Ta O O O O", "tags": "01110100010100111001001000001100110001001010111011101010000110101111011111221112112122221122211211111212211122222222111112111212122112122221122211111111111111111111111111", "positions_angstrom": [[2.293, 9.936, 7.368], [7.86, 0.528, 9.982], [7.005, 8.131, 12.04], [2.721, 2.897, 13.499], [10.026, 10.475, 7.573], [2.12, 5.698, 13.298], [7.614, 9.796, 6.264], [3.198, 8.731, 6.774], [0.568, 2.601, 8.841], [0.828, 9.889, 18.993], [9.346, 1.275, 5.476], [4.664, 10.19, 11.762], [1.461, 1.271, 8.849], [9.196, 4.045, 5.608], [5.341, 3.058, 12.751], [6.665, 5.972, 9.987], [6.038, 9.426, 12.238], [6.15, 9.936, 8.42], [1.002, 10.329, 8.267], [6.638, 3.741, 12.113], [3.392, 6.002, 7.65], [3.493, 7.612, 7.926], [7.442, 4.276, 13.467], [0.441, 7.893, 5.973], [5.853, 1.203, 6.458], [0.282, 7.858, 7.615], [1.754, 5.787, 7.716], [6.083, 5.442, 6.915], [8.274, 5.8, 10.215], [5.156, 0.547, 10.531], [0.398, 6.431, 8.425], [9.341, 2.633, 6.397], [6.102, 4.742, 10.91], [3.507, 3.117, 10.937], [2.081, 8.043, 5.701], [0.166, 2.857, 7.299], [4.703, 9.292, 6.292], [2.912, 4.272, 9.969], [6.062, 10.117, 6.803], [10.09, 9.16, 5.392], [9.86, 9.615, 13.935], [6.029, 2.026, 8.919], [2.466, 6.363, 14.747], [9.2, 10.286, 6.168], [1.174, 9.434, 9.668], [1.468, 3.784, 9.41], [1.898, 9.274, 11.117], [9.614, 5.577, 7.829], [9.81, 0.908, 17.145], [3.844, 2.488, 12.463], [9.754, 2.444, 9.782], [6.267, 6.156, 8.358], [4.0, 6.039, 15.09], [4.55, 5.86, 6.448], [1.501, 0.034, 12.077], [10.116, 6.56, 5.461], [7.469, 5.895, 6.142], [5.995, 3.833, 6.919], [8.076, 2.392, 7.376], [6.336, 0.584, 9.509], [3.526, 9.188, 11.203], [9.087, 5.544, 6.253], [8.69, 1.699, 10.732], [3.85, 4.76, 8.619], [10.347, 5.893, 12.083], [2.441, 5.624, 10.776], [6.23, 7.282, 10.875], [1.473, 6.264, 11.928], [6.465, 2.39, 7.401], [7.67, 2.746, 11.383], [0.087, 6.864, 9.905], [9.39, 6.664, 10.997], [6.286, 5.149, 20.861], [8.12, 0.695, 20.408], [4.562, 0.732, 22.507], [8.054, 1.993, 24.086], [1.543, 9.168, 16.86], [1.137, 5.979, 20.323], [2.71, 3.471, 18.821], [6.3, 3.144, 24.515], [2.099, 7.941, 14.501], [6.55, 8.55, 18.51], [9.8, 4.579, 22.984], [7.809, 9.762, 16.031], [4.562, 5.981, 22.502], [9.807, 0.703, 24.46], [1.051, 0.737, 22.503], [4.556, 7.241, 24.084], [3.573, 7.433, 17.253], [9.775, 7.968, 15.973], [9.81, 8.394, 24.513], [8.057, 8.709, 22.7], [4.559, 8.708, 22.695], [10.323, 2.418, 13.827], [6.296, 10.486, 20.795], [4.555, 1.994, 24.086], [8.291, 9.837, 18.853], [4.964, 6.768, 20.525], [6.226, 4.724, 16.243], [1.398, 0.747, 17.297], [1.129, 2.053, 19.086], [1.052, 1.994, 24.085], [0.844, 7.286, 18.642], [1.051, 3.461, 22.694], [1.053, 7.244, 24.08], [2.784, 10.245, 20.834], [6.306, 7.684, 16.519], [9.755, 3.328, 19.32], [6.311, 0.703, 24.458], [4.554, 3.455, 22.692], [2.804, 5.952, 24.446], [9.807, 9.831, 22.987], [8.05, 5.987, 22.503], [2.803, 4.574, 22.981], [8.052, 3.46, 22.696], [1.046, 5.984, 22.5], [8.055, 2.011, 18.858], [2.549, 4.51, 20.665], [8.394, 7.353, 18.445], [9.828, 8.519, 19.317], [6.776, 7.713, 20.462], [2.804, 8.391, 24.512], [3.166, 10.531, 18.208], [4.502, 0.377, 19.789], [9.792, 4.637, 20.871], [6.305, 5.952, 24.459], [9.821, 7.142, 20.701], [6.304, 8.393, 24.517], [2.686, 8.513, 18.58], [6.31, 9.827, 22.989], [8.062, 0.736, 22.505], [0.95, 0.67, 20.508], [8.053, 6.006, 20.258], [6.303, 4.578, 22.986], [4.675, 8.726, 19.412], [9.802, 3.145, 24.513], [2.804, 0.702, 24.454], [8.056, 7.241, 24.088], [2.803, 3.143, 24.511], [5.641, 6.461, 18.62], [9.761, 9.925, 20.907], [1.056, 8.711, 22.69], [9.801, 5.953, 24.456], [2.807, 9.827, 22.986], [0.726, 8.981, 15.218], [1.31, 3.473, 15.013], [8.595, 7.994, 11.55], [7.761, 4.094, 15.362], [0.807, 4.617, 18.707], [4.821, 5.981, 16.893], [4.026, 2.251, 19.584], [6.133, 0.092, 18.042], [7.163, 7.705, 13.624], [9.409, 0.836, 11.866], [2.874, 7.123, 20.221], [0.157, 0.714, 13.244], [10.019, 5.898, 17.128], [7.803, 7.919, 15.385], [3.79, 4.688, 17.709], [9.548, 3.96, 16.045], [2.127, 2.564, 16.875], [1.208, 0.405, 15.095], [8.266, 6.065, 15.555], [4.049, 0.852, 12.691], [7.45, 2.226, 15.961], [7.875, 0.833, 17.186], [8.554, 4.79, 18.687], [1.458, 7.881, 11.822], [9.757, 1.928, 20.765], [1.39, 5.67, 15.748]]}, "run_times": ["melt and quench of 2 cells with the learned potential PET-MAD, 64 runs (170 atoms): 2,797 to 6,468 s each on 4 vCPUs (AMD EPYC, Intel Xeon).", "r²SCAN relaxation in VASP, 127 runs (170 atoms): 1,144 to 11,300 s each on 16 vCPUs (AMD EPYC, Intel Xeon).", "HSE06 single point in VASP, 4 runs (170 atoms): 1,618 to 2,633 s each on 16 vCPUs (AMD EPYC)."]}